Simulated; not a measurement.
{"formula": "Pd8Zn", "space_group": "I4/mmm", "property": "plasma frequency and Fermi velocity", "method": {"name": "r²SCAN", "program": "The DFT code and BoltzTraP2 26.3.1", "known_error": "In our tests on 28 metals, its plasma frequencies missed the measured ones by 13% in the median and were mostly too high, most of all in the magnets Fe and FeSn, at 1.7 and 2.6 times the measured."}, "notes": ["BoltzTraP2 interpolated the bands from 7017 irreducible k-points. The sums over the Fermi surface are at 300 K, without spin–orbit coupling. The plasma frequency is Drude's, unscreened. All electrons are taken to have one mean free path λ, which isn't calculated. Correlations that make electrons heavier are left out."], "values": {"plasma_frequency_eV": 5.72, "rms_fermi_velocity_1e5_m_per_s": 3.73, "resistivity_times_mean_free_path_1e-16_ohm_m2": 7.13, "lowest_plasma_frequency_eV": 5.59, "highest_plasma_frequency_eV": 5.98, "resistivity_times_mean_free_path_along_best_axis_1e-16_ohm_m2": 6.77, "resistivity_times_mean_free_path_along_worst_axis_1e-16_ohm_m2": 7.33}, "structure": {"cell": {"a": 8.286, "c": 3.859}, "sites": [["Pd", "8h", 0.3361, 0.3361, 0], ["Pd", "8i", 0.3307, 0, 0], ["Zn", "2a", 0, 0, 0]], "relaxed_in": "r²SCAN", "starting_structure": "a calculated one from the Open Quantum Materials Database"}, "ground_state": {"method": "r²SCAN", "program": "dft", "energy_above_hull_meV_per_atom": 0, "magnetic_order": "none"}, "notes_on_the_results": {"notes": ["The plasma frequency is 5.59 eV in the ab plane and 5.98 along c, with a root mean square of 5.72. On their own k-mesh, these sums have 1.33 states per eV and atom at the Fermi level.", "The resistivity times λ is 7.33 × 10⁻¹⁶ Ω m² in the ab plane and 6.77 along c, with a harmonic mean of 7.13."]}, "run_times": {"this_property": ["r²SCAN single point with band energies, 2 runs (9 atoms, 320 k-points): 20 s (bands at 78 k-points) and 23 s (bands at 159 k-points) on 4 vCPUs (AMD EPYC).", "r²SCAN single point with band energies, 19 runs (9 atoms, 320 k-points): from 8 s to 19 s (both of those: bands at 320 k-points) on 16 vCPUs (AMD EPYC), summing to 5.0 min.", "BoltzTraP2, band interpolation and Boltzmann transport, 5 runs (9 atoms, 9 bands): from 14 s (78 irreducible k-points) to 56 s (2,418 irreducible k-points) on 4 vCPUs (AMD EPYC), summing to 2.0 min.", "BoltzTraP2, band interpolation and Boltzmann transport (9 atoms, 9 bands, 7,017 irreducible k-points): 3.9 min on 32 vCPUs (AMD EPYC).", "Together these used 3.6 vCPU-hours."]}}